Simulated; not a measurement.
{"formula": "CaGa4O7", "space_group": "C2/c", "property": "Seebeck coefficient against doping and temperature", "of": {"carriers": "holes"}, "method": {"name": "Boltzmann equation at a constant relaxation time, on HSE06's bands with spin–orbit coupling, as our own script fitted them to its levels and r²SCAN's", "program": "The DFT code and BoltzTraP2 26.3.1"}, "notes": ["BoltzTraP2 interpolated the bands from 186 k-points that symmetry leaves distinct, and misses further points near the edges by about 1 meV.", "Each mass is that of one parabolic band with as many holes and the same conductivity or Seebeck coefficient.", "While one sign of carrier conducts, the coefficient depends on how the relaxation time changes with energy, and not on its length. The second set of values has scattering in proportion to the density of states, which in doped crystals missed measurements by more, nearly always falling short, and sometimes had the wrong sign.", "The highest power factor is sought among the dopings of 10¹⁷ to 10²¹ per cm³ that give the coefficient the carriers' own sign, and leave the Fermi level within 0.5 eV of the gap.", "Doping only moves the Fermi level in the static crystal's bands, which is crude at 10²¹ per cm³. Phonon drag and polarons are left out, and whether the crystal can be so doped or so heated isn't calculated.", "The remaining notes are on the crystal's structure and ground state.", "The gap in r²SCAN is typically 20 to 30% too narrow, by our tests."], "caution": "Some of these results are doubtful; see the notes after them.", "structure": {"cell": {"a": 13.113, "b": 9.119, "c": 5.617, "beta": 104.78}, "sites": [["Ca", "4e", 0, 0.2066, 0.25], ["Ga", "8f", 0.121, 0.4365, 0.7447], ["Ga", "8f", 0.16, 0.0852, 0.8134], ["O", "4e", 0, 0.464, 0.25], ["O", "8f", 0.1136, 0.25, 0.6355], ["O", "8f", 0.1141, 0.0659, 0.0935], ["O", "8f", 0.1929, 0.4384, 0.0801]], "relaxed_in": "r²SCAN", "starting_structure": "a measured one from the Crystallography Open Database"}, "values": {"net_doping_per_cm3": [1e+18, 1e+19, 1e+20, 1e+21], "seebeck_coefficient_microvolt_per_K": {"300 K": [686, 488, 289, 82], "600 K": [720, 521, 322, 111], "900 K": [738, 540, 340, 134]}, "seebeck_coefficient_with_scattering_by_density_of_states_microvolt_per_K": {"300 K": [696, 498, 304, 111], "600 K": [739, 540, 341, 127], "900 K": [747, 549, 349, 137]}, "seebeck_coefficient_by_axis_microvolt_per_K": {"best conducting": {"300 K": [688, 490, 291, 83], "600 K": [720, 522, 322, 110], "900 K": [736, 537, 338, 129]}, "second": {"300 K": [636, 438, 240, 52], "600 K": [711, 513, 316, 149], "900 K": [799, 602, 406, 238]}, "third": {"300 K": [649, 450, 252, 58], "600 K": [708, 510, 312, 126], "900 K": [774, 577, 380, 204]}}, "conductivity_over_relaxation_time_1e18_per_ohm_m_s": {"300 K": [0.01, 0.1, 1.0, 9.2], "600 K": [0.009, 0.09, 0.89, 8.1], "900 K": [0.0076, 0.076, 0.75, 6.7]}, "conductivity_over_relaxation_time_by_axis_1e18_per_ohm_m_s": {"best conducting": {"300 K": [0.029, 0.29, 2.9, 27], "600 K": [0.026, 0.26, 2.6, 24], "900 K": [0.022, 0.22, 2.2, 19]}, "second": {"300 K": [0.0011, 0.011, 0.098, 0.55], "600 K": [0.0007, 0.007, 0.068, 0.55], "900 K": [0.00067, 0.0067, 0.066, 0.65]}, "third": {"300 K": [0.00055, 0.0054, 0.052, 0.33], "600 K": [0.00039, 0.0038, 0.038, 0.31], "900 K": [0.00034, 0.0034, 0.034, 0.31]}}, "fermi_level_below_the_valence_band_top_eV": {"300 K": [-0.15, -0.09, -0.03, 0.06], "600 K": [-0.34, -0.22, -0.1, 0.05], "900 K": [-0.55, -0.37, -0.18, 0.03]}, "conductivity_mass_in_electron_masses": {"300 K": [2.8, 2.8, 2.8, 3.1], "600 K": [3.1, 3.1, 3.2, 3.5], "900 K": [3.7, 3.7, 3.7, 4.2]}, "seebeck_mass_in_electron_masses": {"300 K": [4.4, 4.4, 4.3, 2.9], "600 K": [2.9, 2.9, 2.8, 2.1], "900 K": [2.2, 2.2, 2.2, 1.7]}, "highest_power_factor_over_relaxation_time_1e10_W_per_m_K2_s": {"300 K": 11, "600 K": 14, "900 K": 14}, "doping_at_that_power_factor_per_cm3": {"300 K": 3e+20, "600 K": 4e+20, "900 K": 5e+20}, "seebeck_coefficient_at_that_power_factor_microvolt_per_K": {"300 K": 182, "600 K": 192, "900 K": 194}, "gap_of_these_bands_eV": 4.48}, "ground_state": {"method": "r²SCAN", "program": "dft", "energy_above_hull_meV_per_atom": 0, "magnetic_order": "none"}, "notes_on_the_results": {"notes": ["The bands are r²SCAN's, corrected by a fit to HSE06's own levels at 36 k-points. Near the edges the fit misses a point that is left out of it by about 1 meV, on average.", "The bands have a gap of 4.48 eV, against a gap of 3.33 eV in r²SCAN with spin–orbit coupling.", "Within 0.3 eV of their top, the valence bands have maxima at Γ (one valley).", "The values without an axis are for grains of all orientations side by side. In so low a symmetry the axes are the conductivity's principal ones, which are found anew at each doping and temperature. It can conduct under 5% as well along the second and along the third as it does at best, so the coefficient there is of little use."], "on_the_method": {"known_error": "In our only tests with gaps over 1 eV in r²SCAN, on three oxides and TiCoSb, whose gaps reach 2.2 eV, it fell short of all 14 measured coefficients, typically by a third."}}, "run_times": {"this_property": ["r²SCAN+SOC single point with band energies, 6 runs (24 atoms, 32 k-points): from 17 s (bands at 4 k-points) to 98 s (bands at 70 k-points) on 16 vCPUs (AMD EPYC), summing to 4.7 min.", "Gaussian-process model of a hybrid's correction to the bands, 3 runs: 2 s each on 4 vCPUs (AMD EPYC), summing to 6 s.", "HSE06+SOC single point with band energies, 4 runs (24 atoms, 12 k-points, light settings): from 85 s (bands at 6 k-points) to 1.9 min (bands at 9 k-points) on 32 vCPUs (AMD EPYC), summing to 6.7 min.", "BoltzTraP2, band interpolation and Boltzmann transport (24 atoms, 14 bands, 186 irreducible k-points): 6 s on 4 vCPUs (AMD EPYC).", "BoltzTraP2, band interpolation and search for valleys (24 atoms, 14 bands, 186 irreducible k-points): 3 s on 4 vCPUs (AMD EPYC).", "Together these used 4.8 vCPU-hours."]}}